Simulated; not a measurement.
{"formula": "ZnSnSbAs", "space_group": "Cc", "property": "effective masses", "method": {"name": "r²SCAN+rVV10 without spin–orbit coupling or phonons, as the bare bands' conductivity masses, averaged over each edge's carriers at 300 K", "program": "The DFT code and BoltzTraP2 26.3.1"}, "notes": ["A carrier's mass is the harmonic mean over directions.", "The distance to the next band is the least at one k-point, among the states within 0.1 eV of the edge.", "A density-of-states mass gives the effective density of states at 300 K, and can lie under the conductivity mass where a band isn't parabolic.", "Spin–orbit coupling on its heavy atoms can change the masses markedly.", "The remaining notes are on the crystal's structure and ground state.", "The ground state's two gaps alone don't show whether spin–orbit coupling has inverted the bands.", "With spin–orbit coupling a gap in r²SCAN+rVV10 is usually too narrow, unless the bands are inverted, so it needn't be nearer the real one than the gap without."], "caution": "Some of these results are doubtful; see the notes after them.", "values": {"electron_mass_mₑ": 0.026, "electron_masses_by_direction_mₑ": {"at 9° from c": 0.019, "along b": 0.029, "at 9° from the normal to the bc plane": 0.039}, "electron_density_of_states_mass_mₑ": 0.023, "effective_density_of_conduction_states_at_300_K_per_cm3": 8.9e+16, "conduction_bottom_at": "Γ", "distance_to_the_next_conduction_band_eV": 0.82, "hole_mass_mₑ": 0.18, "hole_masses_by_direction_mₑ": {"at 13° from c": 0.074, "along b": 0.44, "at 13° from the normal to the bc plane": 1.1}, "hole_density_of_states_mass_mₑ": 0.41, "effective_density_of_valence_states_at_300_K_per_cm3": 6.5e+18, "valence_top_at": "Γ", "distance_to_the_next_valence_band_eV": 0.04}, "structure": {"cell": {"a": 8.575, "b": 8.575, "c": 7.416, "beta": 125.16}, "sites": [["Zn", "4a", 0, 0.1394, 0], ["Sn", "4a", 0.0248, 0.3851, 0.5001], ["Sb", "4a", 0.1249, 0.1114, 0.7506], ["As", "4a", 0.1498, 0.3632, 0.2495]], "relaxed_in": "r²SCAN+rVV10", "starting_structure": "a calculated one from the Open Quantum Materials Database"}, "ground_state": {"method": "r²SCAN+rVV10", "program": "dft", "energy_above_hull_meV_per_atom": 12, "magnetic_order": "none"}, "notes_on_the_results": {"notes": ["Spin–orbit coupling may invert these bands, which would make these masses false.", "The gap of these bands, 0.18 eV, is well under HSE06's with spin–orbit coupling, 0.37, so a light band's mass is probably too light.", "The remaining notes are on the crystal's structure and ground state.", "In r²SCAN+rVV10, a gap as narrow as this crystal's is often half the real one, or less."], "on_the_method": {"known_error": "These bands' gap is far from HSE06's, which our tests don't cover, and a light band's mass can then be off by a factor of two or more."}}, "run_times": {"this_property": ["r²SCAN+rVV10 single point with band energies, 5 runs (8 atoms, 5×5×5 k-mesh): from 10 s (bands at 72 k-points) to 36 s (bands at 298 k-points) on 16 vCPUs, summing to 1.9 min.", "r²SCAN+rVV10 single point with band energies (8 atoms, 5×5×5 k-mesh, bands at 31 k-points): 42 s on 4 vCPUs (AMD EPYC).", "BoltzTraP2, band interpolation and Boltzmann transport (8 atoms, 5 bands, 622 irreducible k-points): 33 s on 4 vCPUs (AMD EPYC).", "Together these used 35 vCPU-minutes."]}}